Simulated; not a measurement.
{"formula": "Rb2CuBr2Cl2", "space_group": "Cmce", "property": "orbital make-up of the electronic states", "method": {"name": "r²SCAN+U+rVV10 (U = 3 eV on Cu), with Löwdin's projections of the states", "program": "our DFT code", "known_error": "In our tests on eleven compounds of Cr to Ni, VASP's U, which acts on other orbitals than our DFT code's, gave the d states 1 to 9 points more of the valence edge, in one made the lowest empty state another band's, and moved the d states' centre up by up to 0.4 eV and the anion's p down by up to 0.6 in the five where those were compared, while another choice of orbitals often changes a share by 10 to 60% of itself."}, "notes": ["Our DFT code projects the states on free atoms' orbitals, made orthogonal by Löwdin's method, and our own script averages over energy, so counts and shares are approximate.", "A shell's centre is the mean energy of the middle 80% of its filled states, over all its element's atoms, and its marks are the means around their 10% and 90% points. Its count includes its share of the bonds, so a formally empty shell has one too.", "Energies are from the valence-band top, and states are counted down to −12 eV, or −17 for Rb 4p, Br 4p and Cl 3p. A shell may have gaps between its marks, so its centre is a mean and needn't be a level. Weight in a distant band can pull a mark far out, and the centre too.", "The U lowers the filled states of the shell that it acts on and raises the empty ones, so these figures depend on its size.", "The shares of the highest filled and the lowest empty state are means over any states that are degenerate with them. Those within 0.3 eV can differ, since a flatter band nearby can outweigh that state.", "The rest of the states lies in shells that aren't named, such as most elements' outer s, or in no orbital, as between the atoms. Most metals' empty p shells aren't projected on, so their neighbours' counts and shares take in part of that weight.", "These states are calculated without spin–orbit coupling, which would split Br 4p and Rb 4p.", "The remaining notes are on the crystal's structure and ground state.", "In our tests on five chlorides and bromides, the gap in r²SCAN with a U was up to 1.5 eV too narrow.", "r²SCAN+U+rVV10 can choose the wrong magnetic order, or give one to a crystal that really has none."], "caution": "The crystal's structure or ground state is in some doubt; see the notes after the results.", "structure": {"cell": {"a": 16.241, "b": 7.136, "c": 7.137}, "sites": [["Rb", "8d", 0.3659, 0, 0], ["Cu", "4a", 0, 0, 0], ["Br", "8d", 0.1556, 0, 0], ["Cl", "8f", 0, 0.2235, 0.2234]], "relaxed_in": "r²SCAN+U+rVV10 (U = 3 eV on Cu)", "starting_structure": "a measured one from the Crystallography Open Database"}, "values": {"filled_shells": {"Rb 4p": {"electrons_per_atom": 6.0, "centre_eV": -9.16, "lower_mark_eV": -9.2, "upper_mark_eV": -9.1}, "Cu 3d": {"electrons_per_atom": 9.4, "centre_eV": -3.35, "lower_mark_eV": -4.5, "upper_mark_eV": -1.5}, "Br 4p": {"electrons_per_atom": 5.6, "centre_eV": -1.19, "lower_mark_eV": -2.9, "upper_mark_eV": -0.5}, "Cl 3p": {"electrons_per_atom": 5.6, "centre_eV": -2.02, "lower_mark_eV": -4.1, "upper_mark_eV": -0.6}}, "shares_within_0.3_eV_of_the_valence_band_top_percent": {"Br 4p": 50, "Cl 3p": 34, "Cu 3d": 15, "the rest": 2}, "shares_within_0.3_eV_of_the_conduction_band_bottom_percent": {"Cu 3d": 48, "Br 4p": 28, "Cl 3p": 21, "the rest": 4}, "shares_of_the_highest_filled_state_percent": {"Cl 3p": 60, "Cu 3d": 21, "Br 4p": 18, "the rest": 2}, "shares_of_the_lowest_empty_state_percent": {"Cu 3d": 48, "Br 4p": 31, "Cl 3p": 17, "the rest": 4}}, "ground_state": {"method": "r²SCAN+U+rVV10", "program": "our DFT code", "energy_above_hull_meV_per_atom": 0, "magnetic_order": "antiferromagnetic"}, "notes_on_the_results": {"notes": ["The highest energy at which Rb 4p holds most of the states is −9.06 eV, and the next band begins 3.55 eV above that.", "The remaining notes are on the crystal's structure and ground state.", "The electrons with a U may settle in several states, and this is the lowest that a search found in this cell."]}, "run_times": {"this_property": ["Our DFT code, r²SCAN+U+rVV10 single point with density of states (28 atoms, 48 k-points, 256-point k-mesh for the density of states, spin-polarised): 4.9 min on 16 vCPUs (AMD EPYC)."]}}